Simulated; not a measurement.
{"formula": "AgZnAl2", "space_group": "R3m", "property": "optical response and colour of a metal", "method": {"name": "r²SCAN", "program": "dft", "known_error": "In our tests on 21 metals, its reflectance near 633 nm missed the measured one by 4 percentage points in the median, but by 19 to 28 in copper, TiN and AuAl₂, and in an earlier test by 38 in VN."}, "notes": ["The spectrum is that of independent particles, without local fields or spin–orbit coupling. The free electrons' damping isn't calculated, but taken as 0.1 eV. The transitions between bands are smeared by 0.1 eV, and their lifetimes, which would smooth peaks and dips, are left out.", "A reflectance is a flat surface's at normal incidence, and the colour is that of its mirror reflection in daylight. They and ε are means over polarisations. The film is free-standing and has that mean ε, and the sunlight is AM1.5G. The sphere is far smaller than the wavelength, and a value for a range is a mean over photon energy.", "r²SCAN puts the filled d bands of Ag too high, so any transitions from them begin too low, in a true metal by some tenths of an eV.", "The lowest plasmon is taken as the first energy at which ε₁ rises through zero with an ε₂ under 2, or under 5 if that zero is sharp. The strongest peak of energy loss can lie far higher. Over 8 eV ε₁ often grazes zero, so the plasmon can be many eV wide, and another zero could have counted. Its energy hasn't been tested against measurement."], "structure": {"cell": {"a": 2.892, "c": 26.246}, "sites": [["Ag", "3a", 0, 0, 0], ["Zn", "3a", 0, 0, 0.2497], ["Al", "3a", 0, 0, 0.5021], ["Al", "3a", 0, 0, 0.7506]], "relaxed_in": "r²SCAN", "starting_structure": "a calculated one from the Alexandria database"}, "values": {"unscreened_plasma_energy_of_free_electrons_eV": 7.07, "least_unscreened_plasma_energy_over_polarisations_eV": 6.83, "polarisation_of_plasmon_and_onset": "none, as they are those of the mean ε", "lowest_plasmon_eV": 12.79, "interband_onset_eV": null, "reflectance_percent": {"450 nm": 82, "550 nm": 81, "633 nm": 82, "650 nm": 82}, "permittivity_at_633_nm": {"ε1": -37, "ε2": 30}, "interband_ε2": {"0.5 eV": 140, "0.75 eV": 126, "1 eV": 97, "1.25 eV": 80, "1.5 eV": 54, "2 eV": 27, "3 eV": 12, "5 eV": 2.0}, "plasmonic_quality_−ε1/ε2_at_633_nm": 1.2, "colour_CIELAB": {"L*": 92, "a*": 0, "b*": 0, "C*": 1}, "sunlight_absorbed_by_an_opaque_piece_percent": 18, "daylight_through_a_10_nm_film_percent": 11, "width_of_hyperbolic_range_eV": 0.0, "absorption_of_a_small_sphere_in_water_um2_per_um3": {"400 to 700 nm": 5.6, "700 to 1350 nm": 1.5}, "mean_interband_ε2_from_800_to_2500_nm": 100}, "ground_state": {"method": "r²SCAN", "program": "dft", "energy_above_hull_meV_per_atom": 16, "magnetic_order": "none"}, "notes_on_the_results": {"notes": ["The free electrons' plasma energy is 7.07 eV (7.2 across c and 6.8 along c). With the transitions between bands, the lowest plasmon lies at 12.79 eV, where the mean ε₁ rises through zero and ε₂, with the free electrons' part, is 0.83.", "Up to 8 eV, the mean ε₂ of the transitions between bands has a local peak of 147 at 0.6 eV. It is already over 1 at 0.3 eV, the lowest energy that is looked at, so no onset is given. A clear window, in which it stays under 1 just above the plasmon, is looked for only where the plasmon lies under 5 eV.", "At 633 nm, depending on the polarisation, it reflects 85% across c and 76% along c, a contrast of 10 points by the unrounded values.", "The absorption of a small sphere of it in water has no strong, clear peak between 0.5 and 5 eV, but rises to 91 μm² per μm³ by 5 eV. The sphere's plasmon needs ε₁ near −3.5 and a small ε₂.", "From 0.85 eV to 0.93 eV, ε₁ is negative for one polarisation and positive for another. But to count as hyperbolic it has to be larger in size than ε₂ in both, and no such range is 0.05 eV wide. Within that stretch it comes nearest at 0.88 eV, where ε is −81 + 140i across c and 0.76 + 90i along c."]}, "run_times": {"this_property": ["r²SCAN single point with independent-particle optics (4 atoms, 1,024 k-points, 40 bands, k·p interpolation between the k-points): 46 s on 4 vCPUs (AMD EPYC)."]}}